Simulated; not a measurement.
{"material": "amorphous BeO on Ge", "family": "amorphous insulators on silicon, germanium and other cubic channels", "design": {"channel": "Ge", "host": "Be", "guest": null, "share": 0.5, "nitrogen": 0}, "what": "one periodic stack of amorphous BeO and Ge(001), with two interfaces", "formula": "Be93Ge88O109", "method": "A stack is periodic, with two abrupt interfaces on Ge(001), and has no native oxide, interlayer, hydrogen or fixed charge. The insulator has just enough extra anions to take the electrons of the faces' cut bonds. The insulator was melted and quenched between the faces by the learned potential PET-MAD, with every mass set to 25 u, under restraints that keep the channel whole, its back bonds free of anions, the anions apart and the film unpolarised. Then r²SCAN relaxed it for up to about eight steps at one k-point, with the channel's inner planes held, and lined up the two sides by the potentials at their atoms. The insulator's edges are medians over 6 cells of the glass alone, which PET-MAD quenched and r²SCAN relaxed. They are from PBE0 with 1/ε∞ of exact exchange, in one snapshot of PET-MAD's zero-point and 300 K vibrations. The channel's edges are HSE06's at r²SCAN's lattice, with the valence edge raised as spin–orbit coupling raises r²SCAN's. The code is our DFT code, but for the channel's lattice and spin–orbit shift and the glass's ε∞, which are VASP's.", "check_against_measurements": {"summary": "This method failed its check, against internal photoemission from one group on 12 channels and photoemission from seven groups on silicon. Between channels, a change in the insulator's conduction edge over the channel's valence edge was 0.68 eV off (root mean square), where 0.5 was allowed and predicting no change gives 0.70. A change of insulator was 0.69 eV off for electrons, against 0.64, and 0.87 for holes, against 0.92. Without silica, both were about twice as far off as predicting no change. Against internal photoemission, the conduction edges of insulators other than silica lay 0.5 eV too low on silicon, on average, and 0.5 eV too high on germanium. Barriers for holes were 0.7 eV too high on average, and Al₂O₃'s and HfO₂'s on silicon 0.9 to 2.3 eV too high. Nine of the alloy channels weren't compared, SiGe among them. The channel's gap, which the barrier for electrons subtracts, is unchecked, as are the density, the permittivity and the bonds.", "properties": {}}, "caveats": ["The potential feels no long-range field, and it sets where the ions near the interface end up, and so the interface's dipole. Melting eight pairs again in r²SCAN moved their mean barriers by up to 0.7 eV, and the standard errors leave that out.", "A stack has a gap if r²SCAN gives it over 0.3 eV at its one k-point. The others are averaged in, and the mean is unsound if they are the majority.", "By our own rule, a cell is partly crystallised if its cations' strongest Bragg peak is over half a perfect crystal's. Glassy ones have 0.15 to 0.4 of it, and some lie between.", "The hybrid's gaps of these glasses can miss those of real films by about 2 eV either way. Silica's is 9.9 eV against a measured 8.9 (Afanas'ev and Stesmans, 2000)."], "this_stack": {"electron_barrier_ev": 4.033, "hole_barrier_ev": 3.684, "r2scan_gap_at_one_k_point_ev": 0.469}, "mean_of_all_stacks": {"electron_barrier_ev": 4.062, "hole_barrier_ev": 3.655, "percent_with_a_gap": 100.0}, "partly_crystallised": false, "strongest_bragg_peak_of_the_cations": 0.16, "mean_atom_of_the_channel_faces": {"bonds_to_insulator_anions": 2.0, "bonds_to_insulator_cations": 0.0, "bonds_along_the_face": 0.0, "share_with_under_four_bonds": 0.062}, "largest_force_left_ev_angstrom": 0.077, "quench_ps": 14.7, "structure_from_learned_potential": {"lattice_angstrom": [[11.361, 0.0, 0.0], [0.0, 11.361, 0.0], [0.0, 0.0, 30.852]], "sites_fractional": [["Ge", 0.994, 0.987, 0.4598], ["Ge", 0.2816, 0.2753, 0.4547], ["Ge", 0.9865, 0.4913, 0.4581], ["Ge", 0.2737, 0.7732, 0.4764], ["Ge", 0.4918, 0.9907, 0.4656], ["Ge", 0.78, 0.2758, 0.4563], ["Ge", 0.4871, 0.4924, 0.4563], ["Ge", 0.7771, 0.7825, 0.4634], ["Ge", 0.1272, 0.379, 0.4134], ["Ge", 0.3855, 0.1231, 0.4136], ["Ge", 0.1363, 0.8698, 0.4177], ["Ge", 0.3739, 0.6441, 0.4176], ["Ge", 0.6288, 0.3777, 0.4132], ["Ge", 0.8824, 0.1255, 0.4135], ["Ge", 0.63, 0.8826, 0.4168], ["Ge", 0.8768, 0.6356, 0.4149], ["Ge", 0.0045, 0.2514, 0.3682], ["Ge", 0.2505, 0.002, 0.3698], ["Ge", 0.0063, 0.7543, 0.3694], ["Ge", 0.2554, 0.5082, 0.3701], ["Ge", 0.5051, 0.2513, 0.3679], ["Ge", 0.7513, 0.0047, 0.3691], ["Ge", 0.5062, 0.7552, 0.37], ["Ge", 0.7524, 0.5066, 0.369], ["Ge", 0.125, 0.125, 0.3222], ["Ge", 0.375, 0.375, 0.3222], ["Ge", 0.125, 0.625, 0.3222], ["Ge", 0.375, 0.875, 0.3222], ["Ge", 0.625, 0.125, 0.3222], ["Ge", 0.875, 0.375, 0.3222], ["Ge", 0.625, 0.625, 0.3222], ["Ge", 0.875, 0.875, 0.3222], ["Ge", 0.0, 0.0, 0.2762], ["Ge", 0.25, 0.25, 0.2762], ["Ge", 0.0, 0.5, 0.2762], ["Ge", 0.25, 0.75, 0.2762], ["Ge", 0.5, 0.0, 0.2762], ["Ge", 0.75, 0.25, 0.2762], ["Ge", 0.5, 0.5, 0.2762], ["Ge", 0.75, 0.75, 0.2762], ["Ge", 0.125, 0.375, 0.2302], ["Ge", 0.375, 0.125, 0.2302], ["Ge", 0.125, 0.875, 0.2302], ["Ge", 0.375, 0.625, 0.2302], ["Ge", 0.625, 0.375, 0.2302], ["Ge", 0.875, 0.125, 0.2302], ["Ge", 0.625, 0.875, 0.2302], ["Ge", 0.875, 0.625, 0.2302], ["Ge", 0.0, 0.25, 0.1841], ["Ge", 0.25, 0.0, 0.1841], ["Ge", 0.0, 0.75, 0.1841], ["Ge", 0.25, 0.5, 0.1841], ["Ge", 0.5, 0.25, 0.1841], ["Ge", 0.75, 0.0, 0.1841], ["Ge", 0.5, 0.75, 0.1841], ["Ge", 0.75, 0.5, 0.1841], ["Ge", 0.125, 0.125, 0.1381], ["Ge", 0.375, 0.375, 0.1381], ["Ge", 0.125, 0.625, 0.1381], ["Ge", 0.375, 0.875, 0.1381], ["Ge", 0.625, 0.125, 0.1381], ["Ge", 0.875, 0.375, 0.1381], ["Ge", 0.625, 0.625, 0.1381], ["Ge", 0.875, 0.875, 0.1381], ["Ge", 0.0001, 0.0019, 0.09], ["Ge", 0.2555, 0.2426, 0.0945], ["Ge", 0.0005, 0.5026, 0.0909], ["Ge", 0.2473, 0.7593, 0.0882], ["Ge", 0.5081, 0.9945, 0.0897], ["Ge", 0.7475, 0.2507, 0.0932], ["Ge", 0.4953, 0.5098, 0.0932], ["Ge", 0.7475, 0.7489, 0.0906], ["Ge", 0.1349, 0.3714, 0.0526], ["Ge", 0.3748, 0.1207, 0.0461], ["Ge", 0.1284, 0.8887, 0.0384], ["Ge", 0.3873, 0.6433, 0.0438], ["Ge", 0.62, 0.3799, 0.0522], ["Ge", 0.8684, 0.1279, 0.047], ["Ge", 0.6146, 0.8547, 0.0407], ["Ge", 0.8695, 0.6206, 0.0428], ["Ge", 0.0133, 0.2454, 0.0084], ["Ge", 0.27, 0.0062, 0.9885], ["Ge", 0.9719, 0.776, 0.9984], ["Ge", 0.2684, 0.4922, 0.0092], ["Ge", 0.4746, 0.2815, 0.0081], ["Ge", 0.7587, 0.9845, 0.002], ["Ge", 0.5208, 0.6901, 0.9777], ["Ge", 0.7338, 0.4858, 0.9985], ["O", 0.6233, 0.6419, 0.579], ["O", 0.2736, 0.1009, 0.9409], ["Be", 0.0037, 0.3825, 0.7157], ["O", 0.6453, 0.3422, 0.7159], ["Be", 0.9533, 0.1447, 0.7205], ["Be", 0.2496, 0.1772, 0.6068], ["Be", 0.1575, 0.3691, 0.8084], ["Be", 0.5521, 0.9288, 0.6439], ["Be", 0.6281, 0.6279, 0.5283], ["Be", 0.7967, 0.1899, 0.6594], ["Be", 0.9533, 0.8383, 0.7025], ["Be", 0.4391, 0.5259, 0.7357], ["Be", 0.7883, 0.5887, 0.8491], ["Be", 0.6069, 0.1994, 0.8509], ["Be", 0.4622, 0.8872, 0.9289], ["O", 0.5528, 0.6001, 0.7267], ["Be", 0.1871, 0.6689, 0.8637], ["Be", 0.0431, 0.7166, 0.7741], ["O", 0.8256, 0.7548, 0.6026], ["O", 0.6627, 0.6415, 0.87], ["O", 0.165, 0.2183, 0.81], ["O", 0.2213, 0.7283, 0.9122], ["Be", 0.5164, 0.4001, 0.8083], ["Be", 0.7124, 0.5118, 0.5988], ["O", 0.2916, 0.3918, 0.8263], ["Be", 0.4374, 0.7848, 0.6694], ["Be", 0.5215, 0.1827, 0.6598], ["O", 0.5054, 0.2819, 0.5286], ["O", 0.8711, 0.1947, 0.9242], ["Be", 0.3729, 0.1226, 0.7464], ["Be", 0.9685, 0.33, 0.8489], ["O", 0.5815, 0.0687, 0.6483], ["O", 0.9987, 0.865, 0.8949], ["O", 0.636, 0.5132, 0.6463], ["Be", 0.1027, 0.5971, 0.5438], ["Be", 0.3072, 0.2084, 0.6897], ["O", 0.9267, 0.639, 0.7787], ["Be", 0.0812, 0.1218, 0.8338], ["O", 0.9016, 0.2903, 0.5677], ["Be", 0.8768, 0.1757, 0.7975], ["O", 0.072, 0.0991, 0.8927], ["O", 0.889, 0.908, 0.9758], ["Be", 0.5598, 0.9788, 0.8669], ["O", 0.3441, 0.8909, 0.9597], ["O", 0.4229, 0.8833, 0.6344], ["O", 0.0683, 0.07, 0.4983], ["O", 0.6078, 0.3185, 0.8269], ["O", 0.0167, 0.0757, 0.6834], ["Be", 0.3665, 0.0981, 0.9039], ["Be", 0.3319, 0.6034, 0.6654], ["O", 0.5597, 0.4351, 0.9124], ["O", 0.8478, 0.529, 0.5947], ["Be", 0.0313, 0.2787, 0.5821], ["Be", 0.1683, 0.7567, 0.7002], ["O", 0.2628, 0.2167, 0.5085], ["O", 0.8279, 0.0107, 0.8874], ["O", 0.9698, 0.3558, 0.97], ["Be", 0.2137, 0.4465, 0.7112], ["Be", 0.602, 0.1735, 0.529], ["O", 0.3424, 0.2036, 0.8744], ["Be", 0.0913, 0.9642, 0.89], ["Be", 0.1234, 0.0405, 0.5922], ["O", 0.49, 0.0251, 0.9102], ["O", 0.309, 0.7287, 0.6955], ["Be", 0.6547, 0.3788, 0.6658], ["Be", 0.7807, 0.0749, 0.7376], ["Be", 0.7878, 0.233, 0.552], ["O", 0.5357, 0.2347, 0.9589], ["Be", 0.9483, 0.0335, 0.6425], ["Be", 0.2809, 0.6653, 0.7416], ["Be", 0.0037, 0.5124, 0.8657], ["Be", 0.1801, 0.6821, 0.5959], ["Be", 0.1466, 0.1506, 0.5241], ["Be", 0.1654, 0.2377, 0.7565], ["Be", 0.8514, 0.759, 0.7747], ["O", 0.039, 0.4234, 0.8246], ["Be", 0.3054, 0.9101, 0.6129], ["Be", 0.9049, 0.6973, 0.9135], ["O", 0.5752, 0.8089, 0.9448], ["O", 0.7829, 0.4871, 0.815], ["O", 0.3944, 0.1806, 0.792], ["O", 0.8849, 0.8872, 0.4824], ["Be", 0.5181, 0.3133, 0.7278], ["Be", 0.1261, 0.1587, 0.6899], ["O", 0.0437, 0.6574, 0.584], ["Be", 0.9328, 0.125, 0.8875], ["O", 0.2376, 0.6114, 0.5525], ["O", 0.6451, 0.8662, 0.8633], ["O", 0.6885, 0.9845, 0.7358], ["O", 0.5505, 0.0557, 0.5104], ["Be", 0.6571, 0.29, 0.6034], ["Be", 0.3075, 0.2297, 0.8252], ["Be", 0.569, 0.5948, 0.678], ["O", 0.8202, 0.1865, 0.7092], ["O", 0.6927, 0.0539, 0.9565], ["O", 0.0705, 0.9885, 0.8149], ["O", 0.0652, 0.8094, 0.6755], ["O", 0.7876, 0.2653, 0.7847], ["Be", 0.1212, 0.4735, 0.6378], ["Be", 0.1457, 0.1616, 0.9326], ["O", 0.3916, 0.4066, 0.9837], ["O", 0.6791, 0.1664, 0.5766], ["O", 0.7311, 0.2194, 0.5055], ["O", 0.0952, 0.1422, 0.9795], ["O", 0.6673, 0.8902, 0.613], ["O", 0.2146, 0.2142, 0.6551], ["O", 0.5616, 0.8502, 0.6936], ["O", 0.4579, 0.398, 0.7622], ["O", 0.9409, 0.3936, 0.8932], ["Be", 0.3074, 0.5398, 0.5851], ["Be", 0.4344, 0.3501, 0.6058], ["O", 0.1865, 0.5346, 0.9628], ["O", 0.9113, 0.6283, 0.8696], ["Be", 0.6028, 0.7456, 0.8403], ["O", 0.2559, 0.0342, 0.6009], ["O", 0.0534, 0.4012, 0.6032], ["Be", 0.5624, 0.4041, 0.5393], ["Be", 0.8811, 0.9011, 0.92], ["O", 0.5369, 0.2999, 0.634], ["Be", 0.7163, 0.8546, 0.7163], ["O", 0.4659, 0.6494, 0.6494], ["O", 0.5574, 0.5201, 0.5079], ["Be", 0.6711, 0.7743, 0.9077], ["Be", 0.9578, 0.9461, 0.787], ["O", 0.3217, 0.6284, 0.8527], ["O", 0.097, 0.451, 0.6869], ["O", 0.3413, 0.2654, 0.5871], ["Be", 0.8766, 0.5132, 0.7738], ["Be", 0.4876, 0.0827, 0.7945], ["Be", 0.6905, 0.0573, 0.6133], ["O", 0.5286, 0.7164, 0.8017], ["Be", 0.9186, 0.4171, 0.5894], ["Be", 0.5774, 0.5257, 0.8761], ["O", 0.4329, 0.4825, 0.5901], ["Be", 0.7289, 0.3622, 0.8108], ["O", 0.5729, 0.0753, 0.8328], ["O", 0.0268, 0.9633, 0.6105], ["O", 0.043, 0.5497, 0.5042], ["Be", 0.3619, 0.6905, 0.8988], ["O", 0.3373, 0.4973, 0.6992], ["O", 0.0008, 0.6867, 0.9508], ["O", 0.4877, 0.5088, 0.8373], ["O", 0.1158, 0.1738, 0.5737], ["O", 0.4402, 0.2153, 0.702], ["Be", 0.9736, 0.7858, 0.8514], ["Be", 0.7916, 0.8514, 0.6353], ["Be", 0.1498, 0.8877, 0.8321], ["Be", 0.6032, 0.6938, 0.7587], ["O", 0.3662, 0.3999, 0.4704], ["Be", 0.5262, 0.5753, 0.6106], ["O", 0.7439, 0.3785, 0.955], ["O", 0.8808, 0.3842, 0.4745], ["O", 0.6516, 0.6051, 0.9771], ["Be", 0.5801, 0.119, 0.935], ["O", 0.0462, 0.2482, 0.7279], ["O", 0.965, 0.8378, 0.7536], ["Be", 0.7821, 0.9081, 0.8558], ["O", 0.7515, 0.3048, 0.6415], ["Be", 0.6249, 0.3234, 0.929], ["Be", 0.9102, 0.6511, 0.594], ["O", 0.3325, 0.4367, 0.9033], ["O", 0.8975, 0.0668, 0.7673], ["Be", 0.5583, 0.9597, 0.7252], ["Be", 0.2833, 0.8519, 0.906], ["O", 0.242, 0.1473, 0.7284], ["O", 0.1018, 0.7542, 0.8293], ["O", 0.664, 0.4021, 0.5716], ["O", 0.4119, 0.817, 0.8892], ["Be", 0.2866, 0.3083, 0.8966], ["Be", 0.3525, 0.4886, 0.8558], ["Be", 0.0914, 0.8536, 0.6288], ["Be", 0.3752, 0.2531, 0.5396], ["O", 0.7051, 0.7214, 0.5076], ["Be", 0.3233, 0.4336, 0.7781], ["O", 0.2094, 0.3801, 0.7559], ["O", 0.3512, 0.5826, 0.7724], ["O", 0.1609, 0.3158, 0.918], ["Be", 0.4401, 0.472, 0.9344], ["O", 0.8027, 0.7853, 0.916], ["Be", 0.2037, 0.4687, 0.9181], ["O", 0.4616, 0.0168, 0.7518], ["O", 0.4335, 0.6155, 0.9362], ["O", 0.8837, 0.4204, 0.7355], ["O", 0.2326, 0.5659, 0.6292], ["O", 0.8283, 0.8553, 0.6831], ["Be", 0.4237, 0.6292, 0.8137], ["Be", 0.1298, 0.6426, 0.934], ["O", 0.6542, 0.1986, 0.8983], ["Be", 0.781, 0.3134, 0.7343], ["O", 0.3862, 0.8844, 0.4835], ["O", 0.2154, 0.9314, 0.8736], ["Be", 0.7636, 0.1156, 0.9169], ["O", 0.8681, 0.8476, 0.8233], ["Be", 0.0367, 0.3603, 0.927], ["O", 0.1208, 0.5539, 0.8892], ["O", 0.1522, 0.6969, 0.7453], ["O", 0.9488, 0.1942, 0.8396], ["Be", 0.8613, 0.3259, 0.9363], ["O", 0.2093, 0.8107, 0.6095], ["O", 0.8212, 0.0748, 0.6338], ["O", 0.7243, 0.7554, 0.7539], ["Be", 0.6949, 0.7638, 0.5888]]}, "structure_after_r2scan": {"lattice_angstrom": [[11.361, 0.0, 0.0], [0.0, 11.361, 0.0], [0.0, 0.0, 30.852]], "sites_fractional": [["Ge", 0.991, 0.9789, 0.46], ["Ge", 0.2769, 0.2719, 0.4548], ["Ge", 0.9814, 0.4869, 0.4581], ["Ge", 0.2683, 0.7766, 0.4828], ["Ge", 0.4896, 0.9897, 0.4644], ["Ge", 0.7743, 0.2721, 0.4564], ["Ge", 0.4803, 0.4908, 0.4559], ["Ge", 0.772, 0.7757, 0.4634], ["Ge", 0.1237, 0.3765, 0.4137], ["Ge", 0.3816, 0.1217, 0.4134], ["Ge", 0.1362, 0.8626, 0.4162], ["Ge", 0.3625, 0.6459, 0.4177], ["Ge", 0.6248, 0.3766, 0.4123], ["Ge", 0.8792, 0.1216, 0.4133], ["Ge", 0.6269, 0.879, 0.4166], ["Ge", 0.8742, 0.632, 0.4146], ["Ge", 0.0021, 0.2489, 0.3684], ["Ge", 0.2478, 0.9988, 0.3697], ["Ge", 0.0032, 0.7521, 0.3689], ["Ge", 0.2534, 0.5053, 0.3701], ["Ge", 0.5019, 0.249, 0.3678], ["Ge", 0.7488, 0.0006, 0.369], ["Ge", 0.5017, 0.7511, 0.3704], ["Ge", 0.7507, 0.5045, 0.3687], ["Ge", 0.125, 0.125, 0.3222], ["Ge", 0.375, 0.375, 0.3222], ["Ge", 0.125, 0.625, 0.3222], ["Ge", 0.375, 0.875, 0.3222], ["Ge", 0.625, 0.125, 0.3222], ["Ge", 0.875, 0.375, 0.3222], ["Ge", 0.625, 0.625, 0.3222], ["Ge", 0.875, 0.875, 0.3222], ["Ge", 0.0, 0.0, 0.2762], ["Ge", 0.25, 0.25, 0.2762], ["Ge", 0.0, 0.5, 0.2762], ["Ge", 0.25, 0.75, 0.2762], ["Ge", 0.5, 0.0, 0.2762], ["Ge", 0.75, 0.25, 0.2762], ["Ge", 0.5, 0.5, 0.2762], ["Ge", 0.75, 0.75, 0.2762], ["Ge", 0.125, 0.375, 0.2302], ["Ge", 0.375, 0.125, 0.2302], ["Ge", 0.125, 0.875, 0.2302], ["Ge", 0.375, 0.625, 0.2302], ["Ge", 0.625, 0.375, 0.2302], ["Ge", 0.875, 0.125, 0.2302], ["Ge", 0.625, 0.875, 0.2302], ["Ge", 0.875, 0.625, 0.2302], ["Ge", 0.0, 0.25, 0.1841], ["Ge", 0.25, 0.0, 0.1841], ["Ge", 0.0, 0.75, 0.1841], ["Ge", 0.25, 0.5, 0.1841], ["Ge", 0.5, 0.25, 0.1841], ["Ge", 0.75, 0.0, 0.1841], ["Ge", 0.5, 0.75, 0.1841], ["Ge", 0.75, 0.5, 0.1841], ["Ge", 0.125, 0.125, 0.1381], ["Ge", 0.375, 0.375, 0.1381], ["Ge", 0.125, 0.625, 0.1381], ["Ge", 0.375, 0.875, 0.1381], ["Ge", 0.625, 0.125, 0.1381], ["Ge", 0.875, 0.375, 0.1381], ["Ge", 0.625, 0.625, 0.1381], ["Ge", 0.875, 0.875, 0.1381], ["Ge", 0.9999, 0.9996, 0.0899], ["Ge", 0.255, 0.2419, 0.095], ["Ge", 0.001, 0.5009, 0.0914], ["Ge", 0.248, 0.758, 0.088], ["Ge", 0.5084, 0.993, 0.0904], ["Ge", 0.7483, 0.2482, 0.0938], ["Ge", 0.496, 0.5078, 0.0932], ["Ge", 0.7476, 0.7464, 0.0907], ["Ge", 0.1299, 0.3652, 0.0524], ["Ge", 0.3719, 0.1157, 0.0465], ["Ge", 0.1236, 0.8821, 0.037], ["Ge", 0.3836, 0.6362, 0.0429], ["Ge", 0.6172, 0.3732, 0.052], ["Ge", 0.8632, 0.121, 0.0467], ["Ge", 0.6097, 0.8481, 0.0412], ["Ge", 0.8655, 0.6123, 0.0424], ["Ge", 0.0086, 0.236, 0.0097], ["Ge", 0.2679, 0.9987, 0.9899], ["Ge", 0.9647, 0.7667, 0.9979], ["Ge", 0.2635, 0.4846, 0.0098], ["Ge", 0.4708, 0.2744, 0.0081], ["Ge", 0.7507, 0.9766, 0.0031], ["Ge", 0.5175, 0.6821, 0.9782], ["Ge", 0.7276, 0.4779, 0.9977], ["O", 0.6108, 0.6344, 0.5791], ["O", 0.2686, 0.0938, 0.9423], ["Be", 0.9903, 0.3725, 0.7167], ["O", 0.6321, 0.3304, 0.7166], ["Be", 0.9416, 0.1352, 0.7209], ["Be", 0.241, 0.1671, 0.6068], ["Be", 0.1454, 0.3591, 0.8096], ["Be", 0.5399, 0.9211, 0.6442], ["Be", 0.6206, 0.6203, 0.5285], ["Be", 0.7866, 0.182, 0.6598], ["Be", 0.9393, 0.8304, 0.7021], ["Be", 0.4271, 0.5179, 0.7369], ["Be", 0.7726, 0.5707, 0.8502], ["Be", 0.5961, 0.1889, 0.8511], ["Be", 0.4587, 0.8777, 0.9289], ["O", 0.5412, 0.5914, 0.7276], ["Be", 0.1781, 0.6648, 0.8655], ["Be", 0.0202, 0.7017, 0.767], ["O", 0.8133, 0.7451, 0.6039], ["O", 0.6491, 0.6341, 0.8705], ["O", 0.1539, 0.2092, 0.8106], ["O", 0.2139, 0.7215, 0.9145], ["Be", 0.5038, 0.3914, 0.8092], ["Be", 0.7018, 0.5015, 0.6003], ["O", 0.2796, 0.3833, 0.8272], ["Be", 0.4255, 0.7773, 0.6705], ["Be", 0.51, 0.1744, 0.6603], ["O", 0.4969, 0.2743, 0.528], ["O", 0.8635, 0.1817, 0.927], ["Be", 0.3577, 0.1108, 0.7475], ["Be", 0.9591, 0.3158, 0.8498], ["O", 0.5694, 0.0611, 0.6475], ["O", 0.0002, 0.8709, 0.8982], ["O", 0.6248, 0.5047, 0.6473], ["Be", 0.0911, 0.5902, 0.5449], ["Be", 0.2955, 0.1955, 0.6901], ["O", 0.9096, 0.6282, 0.7784], ["Be", 0.071, 0.1136, 0.8345], ["O", 0.8928, 0.2827, 0.5679], ["Be", 0.8643, 0.1626, 0.7985], ["O", 0.0676, 0.0975, 0.8935], ["O", 0.8767, 0.8948, 0.9761], ["Be", 0.5529, 0.9699, 0.8664], ["O", 0.3408, 0.8834, 0.9605], ["O", 0.4101, 0.876, 0.6356], ["O", 0.0678, 0.0567, 0.4994], ["O", 0.5936, 0.3076, 0.8273], ["O", 0.0044, 0.0675, 0.6832], ["Be", 0.3559, 0.085, 0.9033], ["Be", 0.3203, 0.5958, 0.6665], ["O", 0.5522, 0.4263, 0.913], ["O", 0.837, 0.5192, 0.596], ["Be", 0.0224, 0.2711, 0.5821], ["Be", 0.1556, 0.7458, 0.6996], ["O", 0.2568, 0.2116, 0.5085], ["O", 0.8209, 0.0014, 0.8895], ["O", 0.9626, 0.347, 0.9718], ["Be", 0.201, 0.438, 0.7121], ["Be", 0.5946, 0.1676, 0.5288], ["O", 0.333, 0.1945, 0.8751], ["Be", 0.0949, 0.9654, 0.8932], ["Be", 0.1129, 0.0319, 0.591], ["O", 0.4828, 0.0152, 0.9099], ["O", 0.2966, 0.7214, 0.6965], ["Be", 0.6427, 0.3694, 0.6668], ["Be", 0.7687, 0.0662, 0.7383], ["Be", 0.779, 0.2261, 0.5522], ["O", 0.5281, 0.2268, 0.9585], ["Be", 0.937, 0.0262, 0.6419], ["Be", 0.2667, 0.6541, 0.7419], ["Be", 0.9924, 0.4976, 0.8679], ["Be", 0.1676, 0.6724, 0.5973], ["Be", 0.1424, 0.1436, 0.5243], ["Be", 0.1529, 0.2284, 0.757], ["Be", 0.8376, 0.7504, 0.7763], ["O", 0.0274, 0.4114, 0.8259], ["Be", 0.2936, 0.9011, 0.613], ["Be", 0.8913, 0.6804, 0.9118], ["O", 0.572, 0.7996, 0.9443], ["O", 0.7643, 0.4754, 0.8139], ["O", 0.3815, 0.171, 0.7924], ["O", 0.8817, 0.8797, 0.4816], ["Be", 0.5043, 0.3034, 0.7287], ["Be", 0.1144, 0.1482, 0.6897], ["O", 0.0312, 0.6497, 0.5852], ["Be", 0.925, 0.1148, 0.8894], ["O", 0.2255, 0.6009, 0.554], ["O", 0.6359, 0.8572, 0.8628], ["O", 0.6734, 0.979, 0.7365], ["O", 0.5473, 0.049, 0.5103], ["Be", 0.6467, 0.2822, 0.6039], ["Be", 0.2963, 0.2208, 0.8261], ["Be", 0.5573, 0.5867, 0.6789], ["O", 0.8088, 0.1767, 0.7096], ["O", 0.6824, 0.0445, 0.9577], ["O", 0.0652, 0.9786, 0.8159], ["O", 0.0518, 0.8008, 0.6755], ["O", 0.7749, 0.2519, 0.7854], ["Be", 0.1093, 0.4649, 0.6392], ["Be", 0.1416, 0.1557, 0.9345], ["O", 0.3868, 0.3993, 0.9842], ["O", 0.6695, 0.1601, 0.5765], ["O", 0.724, 0.2153, 0.5055], ["O", 0.0893, 0.1322, 0.9807], ["O", 0.6534, 0.8786, 0.6139], ["O", 0.2039, 0.2017, 0.6551], ["O", 0.549, 0.8416, 0.6949], ["O", 0.4453, 0.3893, 0.763], ["O", 0.9358, 0.3741, 0.8948], ["Be", 0.2944, 0.5306, 0.587], ["Be", 0.4239, 0.3425, 0.6069], ["O", 0.179, 0.5277, 0.964], ["O", 0.8897, 0.5945, 0.8739], ["Be", 0.5895, 0.7388, 0.8403], ["O", 0.2455, 0.0244, 0.5993], ["O", 0.0439, 0.3928, 0.6039], ["Be", 0.5565, 0.3949, 0.5381], ["Be", 0.8783, 0.8958, 0.9215], ["O", 0.5264, 0.2921, 0.6348], ["Be", 0.7019, 0.8478, 0.7176], ["O", 0.4542, 0.6418, 0.6502], ["O", 0.5512, 0.5121, 0.5078], ["Be", 0.6639, 0.7633, 0.9064], ["Be", 0.9488, 0.9363, 0.7874], ["O", 0.3111, 0.6201, 0.8541], ["O", 0.0837, 0.4409, 0.6879], ["O", 0.3333, 0.2556, 0.5876], ["Be", 0.8577, 0.5027, 0.7736], ["Be", 0.4735, 0.0723, 0.7951], ["Be", 0.6793, 0.0526, 0.6136], ["O", 0.514, 0.7089, 0.8022], ["Be", 0.909, 0.4082, 0.5905], ["Be", 0.5644, 0.5189, 0.877], ["O", 0.4194, 0.4748, 0.592], ["Be", 0.7141, 0.3495, 0.8104], ["O", 0.561, 0.0664, 0.8324], ["O", 0.0161, 0.9561, 0.6101], ["O", 0.0304, 0.5455, 0.5052], ["Be", 0.3545, 0.6805, 0.9002], ["O", 0.3246, 0.4903, 0.7003], ["O", 0.989, 0.6795, 0.9493], ["O", 0.4757, 0.4999, 0.838], ["O", 0.1069, 0.1668, 0.5733], ["O", 0.4279, 0.2048, 0.7024], ["Be", 0.9839, 0.8133, 0.8518], ["Be", 0.7757, 0.84, 0.6366], ["Be", 0.1548, 0.886, 0.8338], ["Be", 0.5901, 0.6865, 0.7596], ["O", 0.3614, 0.3968, 0.4693], ["Be", 0.5133, 0.5678, 0.6111], ["O", 0.7373, 0.3689, 0.9547], ["O", 0.8764, 0.3787, 0.4735], ["O", 0.6503, 0.5992, 0.9759], ["Be", 0.5714, 0.1099, 0.9351], ["O", 0.0337, 0.2389, 0.7287], ["O", 0.9526, 0.8271, 0.7531], ["Be", 0.7784, 0.8879, 0.8611], ["O", 0.7408, 0.297, 0.6422], ["Be", 0.6179, 0.3143, 0.9289], ["Be", 0.898, 0.6418, 0.5952], ["O", 0.3245, 0.4287, 0.9042], ["O", 0.8879, 0.0559, 0.7674], ["Be", 0.5435, 0.9497, 0.7269], ["Be", 0.279, 0.8437, 0.9081], ["O", 0.2285, 0.1356, 0.7289], ["O", 0.103, 0.7556, 0.8344], ["O", 0.6531, 0.3941, 0.5722], ["O", 0.4054, 0.8058, 0.8902], ["Be", 0.2804, 0.2994, 0.8984], ["Be", 0.3405, 0.4806, 0.8567], ["Be", 0.0791, 0.8455, 0.6287], ["Be", 0.3678, 0.245, 0.54], ["O", 0.6989, 0.7128, 0.5072], ["Be", 0.3106, 0.4242, 0.779], ["O", 0.1976, 0.3704, 0.7565], ["O", 0.3378, 0.574, 0.7734], ["O", 0.1562, 0.3072, 0.921], ["Be", 0.4329, 0.4632, 0.9354], ["O", 0.7995, 0.7822, 0.9095], ["Be", 0.196, 0.4618, 0.9194], ["O", 0.4439, 0.0032, 0.7531], ["O", 0.4282, 0.6066, 0.9368], ["O", 0.8693, 0.4099, 0.7357], ["O", 0.2194, 0.5582, 0.6309], ["O", 0.8134, 0.8472, 0.6842], ["Be", 0.4106, 0.6213, 0.8144], ["Be", 0.1198, 0.6348, 0.9347], ["O", 0.6472, 0.188, 0.8981], ["Be", 0.7682, 0.3024, 0.7348], ["O", 0.3823, 0.885, 0.4802], ["O", 0.2184, 0.9323, 0.8759], ["Be", 0.7557, 0.1045, 0.9182], ["O", 0.8672, 0.8439, 0.825], ["Be", 0.0309, 0.3489, 0.9291], ["O", 0.1107, 0.5454, 0.8904], ["O", 0.1359, 0.6798, 0.7436], ["O", 0.9374, 0.1811, 0.8403], ["Be", 0.8555, 0.314, 0.9375], ["O", 0.1976, 0.8016, 0.61], ["O", 0.8097, 0.0675, 0.6337], ["O", 0.7108, 0.7509, 0.7562], ["Be", 0.6822, 0.7541, 0.5901]]}, "definitions": "The barrier for holes is the channel's valence edge less the insulator's, and that for electrons is the insulator's conduction edge less the channel's. By our own rule, the glass's valence edge passes over one filled level for every 20 anions, which in oxides usually puts it 0.2 to 0.7 eV under the highest, and with nitrogen can put it further. Its conduction edge passes over up to as many empty levels that are spread over fewer than ten atoms.", "run_times": ["r²SCAN and HSE06 on the channel's crystal in our DFT code (8 atoms): 44 s on 16 vCPUs (Intel Xeon).", "melt, quench and vibrations of the glass with PET-MAD, 6 runs (152 atoms): 3,662 to 5,825 s each on 4 vCPUs (AMD EPYC).", "r²SCAN relaxation of the glass in our DFT code, 6 runs (152 atoms): 61 to 230 s each on 16 vCPUs (AMD EPYC, Intel Xeon).", "levels of the glass in our DFT code, once with HSE06 and twice with dielectric-dependent PBE0, 6 runs (152 atoms): 126 to 235 s each on 16 vCPUs (AMD EPYC, Intel Xeon).", "melt and quench of the insulator on the channel with PET-MAD, 10 runs (290 atoms): 648 to 2,577 s each on 16 vCPUs (AMD EPYC, Intel Xeon).", "r²SCAN relaxation of the stack in our DFT code, 10 runs (290 atoms): 181 to 638 s each on 16 vCPUs (AMD EPYC, Intel Xeon)."]}